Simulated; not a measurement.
{"material": "amorphous Si₆₆H₃₄ at 2.067 g/cm³", "nominal_atomic_percent": {"H": 34.0, "Si": 66.0}, "how_its_cells_were_made": "Learned potentials (NEPs) cooled 6 melts of about 130 atoms (starting temperature 1900 to 2200 K) at 4.2 to 71 K/ps, at the stated density. Of several coolings of each, the amorphous one of lowest energy was annealed by the learned potential PET-MAD. The amorphous ones were 6 from NEP89. VASP, in r²SCAN+rVV10 without spin, then relaxed each glass's atoms at 0 K. Springs hindered gas molecules from forming while it was hot. The density is an input. So fast a quench leaves far more dangling bonds than a real film has, and the composition may really crystallise or unmix.", "cell": "Number 3 of 6. One cell's values scatter about the glass's.", "atoms_in_the_cell": {"H": 44, "Si": 85}, "structure": {"method": "A learned potential's quench, last relaxed in r²SCAN+rVV10 by our DFT code.", "cubic_cell_side_angstrom": 12.501, "positions_angstrom": {"H": [[7.44, 10.07, 11.46], [5.67, 8.9, 0.05], [6.04, 3.19, 1.79], [6.34, 7.49, 8.6], [6.19, 10.09, 4.27], [10.06, 9.02, 11.66], [7.67, 0.62, 10.58], [10.04, 5.01, 9.96], [9.15, 11.45, 10.71], [5.96, 2.72, 10.24], [7.58, 5.83, 10.81], [8.77, 10.42, 3.54], [11.16, 1.42, 10.1], [10.86, 5.31, 6.27], [7.92, 9.87, 7.32], [7.34, 11.09, 9.25], [7.4, 6.93, 6.32], [1.78, 9.49, 4.17], [7.6, 12.03, 0.34], [4.7, 4.76, 0.58], [10.1, 7.53, 9.85], [8.18, 3.44, 3.39], [10.11, 7.43, 0.9], [0.12, 7.81, 5.14], [8.08, 9.67, 1.37], [9.49, 10.76, 5.5], [7.74, 2.79, 11.41], [7.05, 2.37, 8.09], [8.41, 9.38, 9.64], [9.97, 4.91, 12.27], [10.7, 6.61, 7.98], [5.39, 5.23, 11.07], [8.25, 4.06, 7.12], [4.51, 11.58, 7.4], [5.55, 8.45, 6.76], [5.86, 10.97, 1.15], [9.83, 10.78, 0.4], [6.22, 4.55, 8.47], [0.84, 3.16, 0.44], [8.65, 7.67, 7.97], [10.23, 7.64, 5.95], [11.0, 9.17, 4.58], [9.4, 0.78, 9.17], [5.24, 2.1, 12.44]], "Si": [[5.82, 11.52, 4.47], [4.79, 5.41, 3.7], [6.91, 0.42, 5.92], [10.68, 8.13, 2.1], [6.14, 1.19, 7.92], [10.44, 1.38, 0.1], [10.22, 6.28, 5.35], [3.9, 8.62, 2.03], [5.42, 8.1, 9.59], [9.35, 4.4, 1.03], [2.64, 9.07, 11.14], [6.74, 12.35, 9.72], [1.92, 10.98, 5.8], [11.11, 3.02, 7.75], [4.11, 2.29, 7.38], [0.47, 6.04, 9.72], [3.34, 7.37, 0.11], [1.59, 12.1, 7.78], [8.82, 9.12, 8.24], [5.27, 4.3, 7.35], [1.2, 0.54, 1.58], [5.13, 7.67, 3.76], [3.59, 12.12, 4.7], [4.4, 7.82, 6.05], [0.43, 9.15, 11.72], [11.34, 4.32, 9.69], [10.14, 11.7, 11.78], [1.93, 1.84, 8.12], [10.14, 0.33, 2.19], [6.13, 2.16, 4.53], [12.21, 11.2, 10.97], [1.16, 6.57, 2.98], [12.02, 11.51, 8.7], [1.77, 8.76, 2.87], [2.46, 8.85, 6.72], [3.6, 5.82, 7.33], [0.81, 7.23, 6.32], [3.35, 11.13, 11.9], [4.81, 2.18, 11.01], [12.5, 1.54, 4.84], [4.6, 12.4, 10.46], [4.41, 10.77, 1.39], [0.03, 9.45, 1.52], [12.12, 11.51, 2.41], [0.37, 2.43, 2.73], [8.7, 9.23, 2.65], [10.25, 1.28, 4.3], [4.49, 6.39, 10.87], [2.57, 3.08, 2.96], [2.95, 3.56, 10.93], [10.89, 10.26, 5.6], [9.49, 3.41, 4.11], [0.02, 11.68, 4.73], [1.47, 0.02, 11.81], [11.08, 9.57, 7.84], [0.6, 3.02, 6.61], [7.61, 5.94, 1.46], [1.74, 5.08, 6.13], [2.55, 5.09, 3.99], [2.17, 3.89, 0.63], [3.84, 1.92, 5.01], [5.89, 0.67, 2.76], [7.4, 7.44, 3.31], [6.63, 8.82, 11.42], [11.39, 6.28, 3.34], [7.9, 6.88, 11.83], [11.08, 4.1, 2.57], [10.5, 0.74, 8.16], [7.9, 6.11, 5.16], [5.67, 4.63, 1.7], [12.29, 6.92, 11.72], [6.26, 4.4, 5.22], [11.95, 7.4, 8.13], [2.77, 5.52, 9.56], [3.41, 9.13, 8.92], [10.07, 7.57, 11.34], [9.22, 3.17, 6.42], [11.79, 2.45, 11.0], [3.63, 11.41, 8.61], [7.8, 0.55, 1.41], [8.41, 2.46, 0.2], [1.46, 1.91, 10.42], [1.42, 6.11, 0.73], [9.13, 0.8, 6.24], [3.47, 0.11, 2.45]]}}, "density": {"method": "It's an input.", "g_per_cm3": 2.07}, "pressure": {"method": "The static pressure at that density, in r²SCAN+rVV10 by our DFT code.", "known_error": "It was within 1.5 GPa of VASP's in 19 films. It depends on the quench, and isn't a prediction of a deposited film's stress.", "gpa": 3.6}, "thermal_conductivity": {"method": "Calculated by the harmonic theory of Allen and Feldman, in r²SCAN+rVV10 without spin, by our plane-wave PAW DFT code. That relaxed the cell's atoms again at its volume, to 0.003 eV/Å, and found its force constants by perturbation theory, at 500 eV and the k-point (¼, ¼, ¼). They were interpolated to 4×4×4 wavevectors, with the long-ranged forces of the Born charges. A mode's diffusivity sums its couplings to the others by the heat flux, and we gave that sum's delta function a Gaussian's standard deviation of 1.2 meV, which is four spacings of the lower half of the modes. The modes have Bose–Einstein statistics, and the structure is frozen at every temperature. Anharmonicity, the long free paths of sound waves, any electrons' heat and a film's interfaces are left out.", "known_error": "It failed its check, and can read far too low. For 17 films of silicon nitride, silicon and carbon at room temperature, it gave a median 0.7 of the measured value, and 0.4 to 1.0 for eight in ten. It told them apart no better than one constant does. Hydrogenated silicon came out at a third of the measured value, and a bulk diamond-like carbon at under a tenth. Three carbon films read 0.8 to 1.5 at room temperature, and 0.4 to 0.9 at 100 K.", "cautions": ["Some of these results are doubtful; see the notes after them."], "at_300_k_w_per_m_k": 0.547, "along_x_y_and_z_at_300_k_w_per_m_k": [0.535, 0.545, 0.562], "by_temperature_w_per_m_k": {"100 K": 0.341, "150 K": 0.433, "200 K": 0.489, "250 K": 0.524, "300 K": 0.547, "400 K": 0.575, "500 K": 0.589, "600 K": 0.598}, "notes_on_the_results": {"cautions": ["In this cell, halving or doubling the Gaussian changes the value at 100 K by 12%."]}}, "dielectric_response": {"method": "Perturbation theory in r²SCAN+rVV10 by our DFT code, on a shifted 2×2×2 mesh, with the ions' part from the harmonic modes at Γ. One soft mode can dominate that part in a cell.", "known_error": "These weren't checked against measurements, and defect levels in a quenched cell's gap can inflate them. In 16 cells the electronic constant was a median 7% above that of a method in VASP, and the static one 11%.", "electronic_dielectric_constant": 10.8, "static_dielectric_constant": 12.1, "mean_born_charges_e": {"H": -0.6, "Si": 0.31}}, "run_times": ["r²SCAN+rVV10 relaxation, perturbation theory with a field and Allen–Feldman sums in our DFT code (129 atoms): 1,896 s on 16 vCPUs (AMD EPYC)."]}